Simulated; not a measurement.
{"formula": "Ni4AuN", "space_group": "C2/c", "property": "Bader charges", "method": {"name": "r²SCAN, with Bader's analysis of the density", "program": "our DFT code", "known_error": "In our tests on over 100 crystals, our DFT code's and VASP's mean charges of an element differed by 0.01 e in the median, and by about 0.3 e at most, in perchlorates, where our DFT code's match a calculation with all the electrons."}, "notes": ["Sites are numbered by element in the order of the structure's list, and are given only where an element's atoms differ by 0.05 e or more.", "A Bader charge is not an oxidation state: in a salt it's usually smaller, and in an alloy it also counts how the atoms share the space.", "Our own script averages the atoms' charges, and gives any maximum of the density on a bond between two like atoms of a non-metal or metalloid to those atoms.", "Electrons between the atoms, as in an electride, count as an atom's unless the density has a maximum there.", "The values leave out spin–orbit coupling."], "values": {"mean_charges_e": {"Ni": 0.4, "Au": -0.44, "N": -1.14}, "charges_of_unlike_sites_e": {"Ni1": 0.31, "Ni2": 0.48}, "mean_basin_volumes_Å3": {"Ni": 10.4, "Au": 17.6, "N": 7.6}}, "structure": {"cell": {"a": 11.583, "b": 4.663, "c": 5.138, "beta": 106.37}, "sites": [["Ni", "8f", 0.0995, 0.0875, 0.9367], ["Ni", "8f", 0.2052, 0.418, 0.6569], ["Au", "4e", 0, 0.3917, 0.25], ["N", "4c", 0.25, 0.25, 0]], "relaxed_in": "r²SCAN", "starting_structure": "a calculated one from the Alexandria database"}, "ground_state": {"method": "r²SCAN", "program": "our DFT code", "energy_above_hull_meV_per_atom": 87, "magnetic_order": "none"}, "run_times": {"this_property": ["Our DFT code, r²SCAN single point with Bader charges (12 atoms, 768 k-points): 40 s on 16 vCPUs (Intel Xeon)."]}}